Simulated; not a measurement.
{"formula": "Y2Co17", "space_group": "R-3m", "property": "surface energy and work function", "of": {"face": "(1 1 -2 0)", "terminations": ["2 Co, with Co at 0.53 Å beneath it as cut", "Y2Co5, with 2 Co at 1.20 Å beneath it as cut"]}, "method": {"name": "r²SCAN on a slab", "program": "dft", "known_error": "In our r²SCAN tests on four faces of Fe and Ni, work functions were 0.25 to 1.0 eV too low, and Fe's mean surface energy matched measurement; other magnets' are untested."}, "notes": ["The slab was started in the crystal's magnetic order, and no other was tried at the face.", "The surface stress is rough: in our test on one face of a metal, it went from 0.8 to 1.9 N/m with the mesh and the thickness.", "The moments are sizes, for each element's outermost atoms, however deep those lie. Each is within a sphere whose radius is about 0.4 of its atom's shortest bond, so a change in that bond at the face changes the value by that alone.", "The cut breaks 41.6 Co–Co (2.37 to 2.66 Å) and 24.2 Y–Co (2.95 to 3.21 Å) bonds per nm², for the two new faces together.", "The slab's two sides differ, so its energy and stress are their means, and any pair of numbers is in the order of the terminations.", "The slab is bare and stoichiometric. A learned potential (PET-OMat) chose its cut and starting positions, from which r²SCAN relaxed it, with its middle held. A reconstruction may have been missed, and no other thickness was tried.", "The remaining notes are on the crystal's structure and ground state.", "r²SCAN can give a metal moments that are too large, or that the real one lacks, and can choose the wrong order."], "structure": {"cell": {"a": 8.266, "c": 12.099}, "sites": [["Y", "6c", 0, 0, 0.3437], ["Co", "6c", 0, 0, 0.0943], ["Co", "9d", 0.5, 0, 0.5], ["Co", "18f", 0.2904, 0, 0], ["Co", "18h", 0.1653, 0.8347, 0.1774]], "relaxed_in": "r²SCAN", "starting_structure": "a calculated one from the Materials Project", "slab": {"atoms": 57, "thickness_A": 12.4, "surface_cell": {"a": 6.25, "b": 9.37, "gamma": 80.4}}}, "values": {"mean_surface_energy_J_per_m2": 2.17, "work_function_eV": [4.79, 3.71], "mean_tensile_surface_stress_averaged_over_directions_N_per_m": 1.3, "outer_atoms_move_out_from_slab_middle_A": [{"Co": -0.21}, {"Y": 0.0, "Co": {"least": -0.25, "greatest": 0.01}}], "moment_within_spheres_of_topmost_atoms_μB": [{"Co": 2.06}, {"Co": 1.97}], "their_moment_within_spheres_in_the_crystal_μB": [{"Co": 1.9}, {"Co": 1.92}]}, "ground_state": {"method": "r²SCAN", "program": "dft", "energy_above_hull_meV_per_atom": 0, "magnetic_order": "ferromagnetic"}, "notes_on_the_results": {"notes": ["Another cut of this face gives 2.26 J/m², as the mean of its two sides."]}, "run_times": {"this_property": ["The learned potential PET-OMat, first guess at the structure, which DFT may not use (19 atoms): 8 s on 4 vCPUs (Intel Xeon).", "The learned potential PET-OMat, screening and relaxations of candidate slabs, 3 runs (at most 96 atoms): from 56 s (1 face) to 4.7 min (12 faces) on 16 vCPUs, summing to 6.6 min.", "r²SCAN relaxation in a fixed cell, 2 runs (spin-polarised, cell with vacuum): 2.6 min (38 atoms, 36 k-points, 6 steps) and 7.4 min (57 atoms, 30 k-points, 5 steps) on 16 vCPUs.", "r²SCAN relaxation in a fixed cell (76 atoms, 18 k-points, spin-polarised, cell with vacuum, 6 steps): 14 s on one H100 GPU.", "r²SCAN single point, 3 runs (spin-polarised): from 7 s (19 atoms, 891 k-points) to 10 s (38 atoms, 81 k-points, cell with vacuum) on one H100 GPU, summing to 26 s.", "r²SCAN single point, 4 runs (spin-polarised): from 3.8 min (19 atoms, 945 k-points) to 9.2 min (38 atoms, 495 k-points) on 16 vCPUs, summing to 25 min.", "r²SCAN relaxation in a fixed cell, 3 runs (57 atoms, spin-polarised, cell with vacuum): from 3.1 min (24 k-points, 6 steps) to 10 min (24 k-points, 8 steps) on 16 vCPUs, summing to 21 min.", "r²SCAN single point, 3 runs (57 atoms, spin-polarised, cell with vacuum): from 6.9 min (63 k-points) to 12 min (54 k-points) on 16 vCPUs (Intel Xeon), summing to 28 min.", "Together these used 24 vCPU-hours and 40 s of an H100.", "These runs were for 6 cuts of its faces together."]}}